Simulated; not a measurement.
{"formula": "La6IrSe3S2", "space_group": "C2/m", "property": "orbital make-up of the electronic states", "method": {"name": "r²SCAN+rVV10, with Löwdin's projections of the states", "program": "our DFT code", "known_error": "In our tests on 61 crystals, our DFT code and VASP agreed within 0.05 eV on a centre and 1 point on a share nine times in ten, but another choice of orbitals often changes a share by 10 to 60% of itself, and typically moves a centre by 0.1 eV, or by 0.3 for an early metal's d and 0.7 for a metal's p."}, "notes": ["Our DFT code projects the states on free atoms' orbitals, made orthogonal by Löwdin's method, and our own script averages over energy, so counts and shares are approximate.", "A shell's centre is the mean energy of the middle 80% of its filled states, over all its element's atoms, and its marks are the means around their 10% and 90% points. Its count includes its share of the bonds, so a formally empty shell has one too.", "Energies are from the Fermi level, and states are counted down to −12 eV, or −17 for La 5d, Se 4p and S 3p. A shell may have gaps between its marks, so its centre is a mean and needn't be a level. Weight in a distant band can pull a mark far out, and the centre too.", "Densities of states are of both spins, and are converged to about 5%, except beside narrow peaks and in dips. Those at the Fermi level are averaged over about 0.1 eV, so beside a steep edge they take in its tail.", "The rest of the states lies in shells that aren't named, such as most elements' outer s, or in no orbital, as between the atoms. Most metals' empty p shells aren't projected on, so their neighbours' counts and shares take in part of that weight.", "The d shell of La is wide enough to take in part of the neighbours' states, so its weight in the filled states and at the Fermi level can be too high.", "The f shell of La is empty in the free atom, so its count is mixed in from other states, and its weight in the filled states and at the Fermi level depends much on the projection.", "These states are calculated without spin–orbit coupling, which would split Ir 5d and Se 4p."], "values": {"filled_shells": {"La 5d": {"electrons_per_atom": 2.1, "centre_eV": -3.11, "lower_mark_eV": null, "upper_mark_eV": -0.3}, "La 4f": {"electrons_per_atom": 0.2, "centre_eV": -2.54, "lower_mark_eV": -4.5, "upper_mark_eV": -0.2}, "Ir 5d": {"electrons_per_atom": 8.0, "centre_eV": -2.66, "lower_mark_eV": -3.4, "upper_mark_eV": -2.2}, "Se 4p": {"electrons_per_atom": 4.5, "centre_eV": -4.16, "lower_mark_eV": -5.0, "upper_mark_eV": -3.3}, "S 3p": {"electrons_per_atom": 4.5, "centre_eV": -4.59, "lower_mark_eV": -5.3, "upper_mark_eV": -3.8}}, "states_at_the_fermi_level_per_eV_per_atom": 0.52, "mean_states_per_eV_per_atom_in_ranges_from_the_fermi_level": {"−1.5 to 0 eV": 0.28, "−0.3 to 0 eV": 0.54, "0 to 0.3 eV": 0.59, "0 to 1.5 eV": 0.88}, "shares_at_the_fermi_level_percent": {"La 5d": 72, "La 4f": 10, "Se 4p": 3, "Ir 5d": 2, "S 3p": 1, "the rest": 11}, "states_at_the_fermi_level_per_eV_per_atom_of_its_element": {"La 5d": 0.75, "La 4f": 0.11, "Ir 5d": 0.12, "Se 4p": 0.072, "S 3p": 0.046}}, "structure": {"cell": {"a": 18.658, "b": 4.194, "c": 8.556, "beta": 103.75}, "sites": [["La", "4i", 0.1634, 0, 0.0895], ["La", "4i", 0.1694, 0, 0.5746], ["La", "4i", 0.498, 0, 0.7692], ["Ir", "2a", 0, 0, 0], ["Se", "2c", 0, 0, 0.5], ["Se", "4i", 0.3315, 0, 0.1689], ["S", "4i", 0.3323, 0, 0.6655]], "relaxed_in": "r²SCAN+rVV10", "starting_structure": "a calculated one from the Alexandria database"}, "ground_state": {"method": "r²SCAN+rVV10", "program": "our DFT code", "energy_above_hull_meV_per_atom": 7, "magnetic_order": "none"}, "notes_on_the_results": {"notes": ["Part of La 5d lies far down, among the s bands, which pull its lower mark down to −8.1 eV, so that isn't given as a value.", "Within 1.5 eV of the Fermi level the density of states, per eV and atom and averaged over about 0.1 eV, is highest (2.35) at the upper end of that range. Unaveraged, it is under 0.002, as in a gap or a very light band, from about −2.13 to −1.38 eV."]}, "run_times": {"this_property": ["Our DFT code, r²SCAN+rVV10 single point with density of states (12 atoms, 405 k-points, 2,048-point k-mesh for the density of states): 97 s on 16 vCPUs (AMD EPYC)."]}}